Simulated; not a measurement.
{"formula": "Li4Ga3Si3O12Br", "space_group": "P-43n", "property": "large polarons", "method": {"name": "r²SCAN, by Fröhlich's model and Feynman's solution of it, from the band masses, the Born charges and the vibrations at Γ", "program": "dft", "known_error": "In our tests on six simple semiconductors and halides, the electrons' coupling lay within 20% of the value that follows from measurements in five (listed by Devreese, arXiv:cond-mat/0004497) and was half of it in CuCl (whose measured phonon we took from memory), and holes, edges of d or f bands and compounds of Pb, Bi or Po weren't tested."}, "notes": ["Spin–orbit coupling is left out. Where an edge is made of the levels of Br, other than s levels, it can change that carrier's mass severalfold, and the other values change with the mass.", "Masses are in electron masses, at the polar phonons' energy from each band edge, and α is the Fröhlich coupling. The model leaves out short-range forces, which can trap a carrier whatever its α.", "The remaining notes are on the crystal's structure and ground state.", "The gap in r²SCAN is typically 20 to 30% too narrow, by our tests."], "values": {"electron_frohlich_coupling": 2.11, "electron_polaron_binding_meV": 149, "electron_polaron_mass_m_e": 0.74, "hole_frohlich_coupling": null, "hole_polaron_binding_meV": null, "hole_polaron_mass_m_e": null, "mean_longitudinal_polar_phonon_meV": 68}, "structure": {"cell": {"a": 8.551}, "sites": [["Li", "8e", 0.1785, 0.1785, 0.1785], ["Ga", "6c", 0.25, 0.5, 0], ["Si", "6d", 0.25, 0, 0.5], ["O", "24i", 0.0967, 0.3725, 0.6464], ["Br", "2a", 0, 0, 0]], "relaxed_in": "r²SCAN", "starting_structure": "a calculated one from the Materials Project"}, "ground_state": {"method": "r²SCAN", "program": "dft", "energy_above_hull_meV_per_atom": 0, "magnetic_order": "none"}, "notes_on_the_results": {"notes": ["ε∞ is 2.57 and ε₀ is 5.37, and 1/ε∞ − 1/ε₀, as a mean over directions, is 0.203. The longitudinal polar modes that screen most lie between 38 and 125 meV. One mean stands for them only roughly.", "Electrons, at Γ: the conductivity mass is 0.49, and α uses ⟨√m⟩² = 0.49. Summed over the polar modes, α is 2.11, and with a mean phonon of 68 meV the length √(ħ/2mω) is 10.6 Å. The polaron is bound by 149 meV, and its mass is 0.74.", "Holes, at M: their bands are flat in some direction, so they have no mass, and the model doesn't apply."]}, "run_times": {"this_property": ["r²SCAN DFPT Γ-point phonons, permittivity and Born charges with their ground state (46 atoms, 3×3×3 k-mesh, further k-points of its own for the field's response): 88 s on 16 vCPUs (AMD EPYC).", "r²SCAN single point with band energies, 2 runs (46 atoms, 3×3×3 k-mesh, bands at 49 k-points): 41 to 44 s each on 16 vCPUs (AMD EPYC).", "Together these used 46 vCPU-minutes."]}}